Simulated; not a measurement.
{"formula": "WMo3", "space_group": "Cmcm", "property": "plasma frequency and Fermi velocity", "method": {"name": "r²SCAN", "program": "The DFT code and BoltzTraP2 26.3.1", "known_error": "In our tests on 28 metals, its plasma frequencies missed the measured ones by 13% in the median and were mostly too high, most of all in the magnets Fe and FeSn, at 1.7 and 2.6 times the measured."}, "notes": ["BoltzTraP2 interpolated the bands from 14338 irreducible k-points. The sums over the Fermi surface are at 300 K, without spin–orbit coupling. The plasma frequency is Drude's, unscreened. All electrons are taken to have one mean free path λ, which isn't calculated. Correlations that make electrons heavier are left out."], "structure": {"cell": {"a": 6.311, "b": 8.927, "c": 4.462}, "sites": [["W", "4c", 0, 0.1243, 0.25], ["Mo", "4c", 0, 0.6257, 0.25], ["Mo", "8g", 0.2496, 0.375, 0.25]], "relaxed_in": "r²SCAN", "starting_structure": "a calculated one from the Alexandria database"}, "values": {"plasma_frequency_eV": 7.75, "rms_fermi_velocity_1e5_m_per_s": 8.36, "resistivity_times_mean_free_path_1e-16_ohm_m2": 7.16, "lowest_plasma_frequency_eV": 7.66, "highest_plasma_frequency_eV": 7.86, "resistivity_times_mean_free_path_along_best_axis_1e-16_ohm_m2": 6.95, "resistivity_times_mean_free_path_along_worst_axis_1e-16_ohm_m2": 7.32}, "ground_state": {"method": "r²SCAN", "program": "dft", "energy_above_hull_meV_per_atom": 3, "magnetic_order": "none"}, "notes_on_the_results": {"notes": ["The plasma frequency is 7.86 eV along a, 7.73 along b and 7.66 along c, with a root mean square of 7.75.", "The resistivity times λ is 6.95 × 10⁻¹⁶ Ω m² along a, 7.21 along b and 7.32 along c, with a harmonic mean of 7.16."]}, "run_times": {"this_property": ["r²SCAN single point with band energies (8 atoms, 441 k-points, bands at 115 k-points): 16 s on 4 vCPUs (AMD EPYC).", "r²SCAN single point with band energies, 24 runs (8 atoms, 441 k-points): from 8 s (bands at 320 k-points) to 23 s (bands at 1,303 k-points) on 16 vCPUs (AMD EPYC), summing to 6.3 min.", "BoltzTraP2, band interpolation and Boltzmann transport, 4 runs (8 atoms, 11 bands): from 15 s (115 irreducible k-points) to 34 s (1,793 irreducible k-points) on 4 vCPUs (Intel Xeon), summing to 93 s.", "BoltzTraP2, band interpolation and Boltzmann transport, 2 runs (8 atoms, 11 bands): 1.9 min (4,950 irreducible k-points) and 11 min (14,338 irreducible k-points) on 32 vCPUs (Intel Xeon).", "Together these used 8.8 vCPU-hours."]}}